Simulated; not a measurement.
{"kind": "the pinning of a ferroelectric domain wall by a point defect", "material": "ZrO₂", "phase": "the polar orthorhombic phase (Pca2₁), with its long axis a, its polar and spacer layers of oxygen stacked along b, and its polar axis c. Its non-polar parent is taken as the cubic fluorite", "condition": "on its own relaxed lattice", "wall": "180° wall on (010), with the tetragonal pattern kept and the polar layers in register", "domains": "B is A under the operation (−a,b,−c) about a cation's site of the cubic fluorite. The tetragonal pattern is the oxygen columns' alternating shift along a.", "route": "As the wall moves, each oxygen stays within its own tetrahedron of cations.", "defect": "Sc in place of Zr, with a charge of −1", "site": "at (0, 0, 0) of the non-polar parent's cell", "method": "Plane-wave PAW DFT at 0 K, with no applied field and no zero-point energy, in our DFT code, whose builds are named with the runs below. The main method is r²SCAN+rVV10, on whose forces the structures were relaxed. The periodic cell has 264 sites and two walls, and is 56 Å long. Its vectors are held at the clean cell's, midway through a step. The defect repeats every 7.3 Å along the wall, one to 54 Å², and every energy is for that area. A uniform background balances its charge, with no correction. Its images make a charged sheet, whose field can attract a wall that is more polarisable than a domain. One wall was put at 4 places, 5.1 Å apart. At each, the defect began on its own site, wherever the switching had carried that, and its diffusion wasn't searched. Deep in a domain the defect lies 16.5 Å or more from either wall. Each time DFT relaxed it, the learned potential PET-MAD then relaxed 11 shaken copies, and DFT tried the lowest other forms that it found, and those from the wall's other places, if any. PET-MAD also relaxed up to 8 starts each time with one nearby oxygen moved by about 1 Å. DFT tried up to three low forms from those, and any like forms from the other places, short of a hop, which lowered none of the structures. A wall's stated distance leaves out any slide or lean of under a fifth of a step. At its lowest place, the host's moves and any empty site count from a clean cell whose wall lies only about there, which can shift them by 0.1 Å or more. A climbing elastic band joins each place to the next. It began on the clean wall's path, and on another too where PET-MAD found a lower one from other orders of the moving rows. The values in r²SCAN, PBEsol, LDA and HSE06 are single points on the main method's structures, stretched to each one's own lattice, which tend to agree better than separate relaxations would. At this wall the LDA can favour the form halfway through a step, where it usually has no point. So its barriers, which count from a band's ends, can lie far under its highest climbs, as they did by 21 to 69% in three alloys that are rich in Zr. Our DFT code's energies are on a shifted 2×2×1 k-mesh, at a cutoff of 540 eV (510 in HSE06). Its search for lower electronic states was on for each of those points, which were closed shells, without spin.", "numerical_checks": "For 55 cases in AlN, GaN and ZnO, a cell of 1.5 or 2 times the area, with longer columns, changed 54 bindings by 0.012 eV on average (7% of their mean size, and 0.15 eV at most, though some under 0.04 eV rose by half or more), and one by 0.22 eV, or 46% (GaN's N vacancy with a charge of +3, which took another form in the wider cell). But the barrier through the defect, less the clean wall's, fell in 46 of the 47 that have one, on average by about 100% of its mean size, and in nine enough to change its sign. For three defects in PbTiO₃, at 2.25 times the area, those two changes were 27% and 87%. For six at HfO₂'s Pbca wall, at twice the area, they were 7% and 104%, and for a charged vacancy the second changed sign. At another of HfO₂'s (010) walls three bindings fell by 8 to 38%, most for a charged vacancy that had held the wall partway through a step. So barriers, and such bindings, hold only for the cell that is named. Other walls of fluorites, and the niobates, hadn't been compared so. In 16 cases VASP's bindings on the same structures differed by 4% on average. Three times as many shaken copies changed none of 15 defects in AlN, HfO₂ and PbTiO₃ by over 1 meV, but shakes can miss a lower form altogether. Only fluorites can have had such starts, and the method says if they did. ", "series": ["The 180° wall on (010), with the tetragonal pattern kept and the polar layers in register, moving so that each oxygen stays within its own tetrahedron of cations, in ZrO₂, on its own relaxed lattice, with a defect at (0, 0, 0) of the non-polar parent's cell, in a supercell of 264 sites, changing the defect", "The 180° wall on (010), with the tetragonal pattern kept and the polar layers in register, moving so that each oxygen stays within its own tetrahedron of cations, with Sc in place of a cation, with a charge of −1, at (0, 0, 0) of the non-polar parent's cell, in a supercell of 264 sites, changing the crystal"], "lab_check": "No measured wall energy, barrier or binding energy was found for HfO₂ or ZrO₂, so these values are unchecked. Of the first twelve 180° walls calculated in Hf₀.₅Zr₀.₅O₂, the main method's lowest is the one that is locally Pbca, which is the one that has been imaged (PMC8814215). That is a weak test, since earlier calculations agree. A preprint's line scans find more La at two of HfO₂'s walls than in the domains (arXiv:2603.15041), and our mark, set beforehand, was that La paired with a vacancy binds by over 0.05 eV at more than half of the walls. It does so at four of the six that were calculated, one of them by only 0.07 eV, and the other two give no binding, since the vacancy hops. That too is weak, as it tests only a sign, and our rule for telling a hop was settled after those runs.", "doubts": ["Some of these results are doubtful; see the notes after them."], "frame": "The wall lies in the xy plane, with the domain A above it and B below, and a step moves it upwards, so that B grows. From the non-polar parent, A's cations are shifted against its anions towards +x, and B's towards −x, and at a 90° wall both towards +z as well. A row is a line of atoms along x.", "meanings": "The binding energy is how far the lowest of the wall's places lies below the defect deep in the domain that it prefers. It's about zero or negative for a defect that repels the wall. The highest climb is the largest rise from any place to a later one as the wall passes, where steps beyond those calculated are taken to have the clean barrier.", "binding_energy_eV": {"r²SCAN+rVV10": -0.002, "r²SCAN": 0.0, "PBEsol": -0.001, "LDA": 0.005, "HSE06": 0.003}, "energy_deep_in_B_less_that_deep_in_A_eV": {"r²SCAN+rVV10": 0.0, "r²SCAN": 0.0, "PBEsol": 0.0, "LDA": 0.0, "HSE06": -0.001}, "clean_wall's_barrier_eV": {"r²SCAN+rVV10": 0.096, "r²SCAN": 0.056, "PBEsol": 0.098, "LDA": 0.174, "HSE06": 0.041}, "highest_climb_to_pass_the_defect_upwards_and_downwards_eV": {"r²SCAN+rVV10": [0.283, 0.283], "r²SCAN": [0.225, 0.226], "PBEsol": [0.27, 0.27], "LDA": [0.376, 0.371], "HSE06": [0.196, 0.2]}, "agreement": "Every method puts the defect's binding energy to the wall within 0.02 of zero. The methods agree on the sign of the highest climb to pass the defect, in the harder direction, less the clean wall's barrier, and span 21% of the largest value.", "as_the_wall_passes": {"states": ["defect deep in A", "wall 6.4 Å below the defect", "top of band 1", "wall 1.3 Å below the defect", "top of band 2", "wall 5.5 Å above the defect", "top of band 3", "wall 8.8 Å above the defect", "defect deep in B"], "energies_eV": {"r²SCAN+rVV10": [0.0, 0.017, 0.164, 0.023, 0.283, 0.07, 0.134, 0.002, 0.0], "r²SCAN": [0.0, 0.012, 0.12, 0.019, 0.225, 0.034, 0.094, -0.001, 0.0], "PBEsol": [0.0, 0.014, 0.163, 0.003, 0.27, 0.063, 0.136, 0.001, 0.0], "LDA": [0.0, 0.019, 0.234, -0.005, 0.371, 0.136, 0.208, 0.005, 0.0], "HSE06": [0.0, 0.008, 0.105, 0.005, 0.196, 0.013, 0.077, -0.005, -0.001]}}, "in_r²SCAN+rVV10": {"clean_wall_energy_mJ_per_m2": 309, "single_domain": {"lattice_Å": {"a": 5.271, "b": 5.06, "c": 5.083}, "change_of_polarisation_as_the_wall_passes_by_Berry_phases_µC_per_cm2": 107.4}, "deep_in_A": {"Sc in place of Zr": {"distances_to_the_nearest_counter_ions_Å": [2.06, 2.14, 2.16, 2.17, 2.2, 2.24, 2.31, 3.31], "Bader_charge": 2.14}, "furthest_move_of_a_host_atom": "Zr, by 0.08 Å"}, "deep_in_B": {"Sc in place of Zr": {"distances_to_the_nearest_counter_ions_Å": [2.06, 2.14, 2.16, 2.17, 2.2, 2.24, 2.31, 3.31], "Bader_charge": 2.14}, "furthest_move_of_a_host_atom": "Zr, by 0.08 Å"}, "at_the_lowest_of_the_wall's_places": {"Sc in place of Zr": {"distances_to_the_nearest_counter_ions_Å": [2.06, 2.14, 2.16, 2.16, 2.18, 2.26, 2.33, 3.29], "Bader_charge": 2.14}, "furthest_move_of_a_host_atom": "O, by 0.12 Å"}}, "from_the_last_filled_level_to_the_first_empty_one_on_the_k-mesh_deep_in_A_deep_in_B_and_at_the_lowest_place_eV": {"about": "The charged sheet bends the bands across this cell, which can narrow these by 1 eV or more, and in a squat cell its images can widen them. So they're neither the crystal's gap nor a lone defect's level.", "r²SCAN+rVV10": [4.12, 4.12, 4.14], "HSE06": [5.17, 5.18, 5.21], "with_the_walls_and_no_defect": {"r²SCAN+rVV10": 4.56, "HSE06": 5.69}}, "structure_in_r²SCAN+rVV10": {"about": "The atoms within 3.9 Å of the defect at the lowest of the wall's places, in Å from it.", "atoms": ["Sc 0.000 0.000 0.000", "O -0.729 0.883 -1.709", "O 1.242 1.420 1.009", "O -0.748 -1.766 -0.999", "O 1.850 -0.527 -0.989", "O -1.297 -1.056 1.399", "O 1.264 -1.248 1.392", "O -1.320 1.617 1.042", "O 1.835 2.123 -1.711", "Zr 2.512 -2.287 0.015", "Zr 2.483 0.340 2.331", "Zr -2.559 -2.283 0.013", "O -3.284 -0.518 -0.985", "Zr -2.557 0.332 2.332", "Zr -0.040 -2.593 2.343", "Zr -0.036 2.654 2.334", "O -0.828 0.948 3.453", "Zr 2.515 0.333 -2.666", "Zr -2.536 0.344 -2.658", "O -0.714 3.507 -0.972", "Zr -0.028 -2.614 -2.663", "Zr -0.021 2.625 -2.661"]}, "notes_on_the_results": {"doubts": ["At 1 of its places the flat wall was no minimum, and all or part of it moved with no barrier."]}, "run_times": ["r²SCAN+rVV10 relaxation of the unit cell in our DFT code, with starts or steps proposed by the learned potential PET-MAD, and its Berry phases (12 atoms): 42 s on 8 vCPUs (AMD EPYC).", "r²SCAN+rVV10 relaxations and elastic bands of a clean wall in our DFT code, with starts or steps proposed by the learned potential PET-MAD and a rough term for long-range fields (132 atoms): 6,799 s on 16 vCPUs (Intel Xeon).", "r²SCAN+rVV10 single points in our DFT code, with a search for lower electronic states, 3 runs (132 to 264 atoms): 1,105 to 3,584 s each on 16 vCPUs (Intel Xeon, Intel Xeon 6975P-C).", "r²SCAN+rVV10 relaxations and elastic bands of the clean wall in the defect's cell, in our DFT code, with starts or steps proposed by the learned potential PET-MAD (264 atoms): 3,686 s on 32 vCPUs (Intel Xeon).", "r²SCAN+rVV10 relaxations of the defect with the wall at one place, in our DFT code, with starts or steps proposed by the learned potential PET-MAD, 6 runs (264 atoms): 390 to 799 s each on 16 vCPUs (AMD EPYC, Intel Xeon).", "r²SCAN+rVV10 relaxations in our DFT code, where the defect's forms at the wall's places differed, from each other's: 8 s on 16 vCPUs (Intel Xeon).", "a search by the learned potential PET-MAD for forms of the defect with one anion moved far, and r²SCAN+rVV10 relaxations in our DFT code of any low ones, 6 runs: 34 to 209 s each on 16 vCPUs (AMD EPYC, Intel Xeon).", "r²SCAN+rVV10 elastic bands of one step of the wall, in our DFT code, with starts or steps proposed by the learned potential PET-MAD, 3 runs (264 atoms): 2,012 to 3,943 s each on 16 vCPUs (AMD EPYC, Intel Xeon).", "r²SCAN relaxation of the unit cell in our DFT code, with starts or steps proposed by the learned potential PET-MAD, and its Berry phases (12 atoms): 49 s on 8 vCPUs (AMD EPYC).", "r²SCAN single points in our DFT code, with a search for lower electronic states, 2 runs (264 atoms): 2,445 to 3,110 s each on 16 vCPUs (Intel Xeon).", "PBEsol relaxation of the unit cell in our DFT code, with starts or steps proposed by the learned potential PET-MAD, and its Berry phases (12 atoms): 51 s on 8 vCPUs (AMD EPYC).", "PBEsol single points in our DFT code, with a search for lower electronic states, 2 runs (264 atoms): 599 to 1,057 s each on 16 vCPUs (Intel Xeon).", "LDA relaxation of the unit cell in our DFT code, with starts or steps proposed by the learned potential PET-MAD, and its Berry phases (12 atoms): 42 s on 8 vCPUs (AMD EPYC).", "LDA single points in our DFT code, with a search for lower electronic states, 2 runs (264 atoms): 465 to 756 s each on 16 vCPUs (AMD EPYC, Intel Xeon).", "HSE06 relaxation of the unit cell in our DFT code, with starts or steps proposed by the learned potential PET-MAD (12 atoms): 51 s on 8 vCPUs (AMD EPYC).", "HSE06 single points in our DFT code, with a search for lower electronic states, 2 runs (264 atoms): 9,020 to 11,315 s each on 32 vCPUs (AMD EPYC, Intel Xeon)."]}